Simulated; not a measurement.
{"formula": "Sr2Pd2Ge", "space_group": "Fdd2", "property": "surface energy and work function", "of": {"face": "(1 0 0)", "termination": "half a plane of Ge, with SrPd at 0.90 Å, SrPd at 1.69 Å, Ge at 2.59 Å and SrPd at 3.49 Å beneath it as cut"}, "method": {"name": "r²SCAN on a slab", "program": "dft", "known_error": "In our r²SCAN tests, work functions were 0.2 eV too low on average and up to 0.7 (37 faces of 16 crystals), and five elements' mean surface energies within 21% of measurement; compounds' are untested."}, "notes": ["The surface stress is rough: in our test on one face of a metal, it went from 0.8 to 1.9 N/m with the mesh and the thickness.", "The cut leaves half of one plane on each side, and a face that ends in a whole plane can have very different values.", "The slab is bare and stoichiometric. A learned potential (PET-OMat) chose its cut and starting positions, from which r²SCAN relaxed it. A reconstruction may have been missed, and no other thickness was tried."], "values": {"surface_energy_J_per_m2": 0.85, "work_function_eV": 2.95, "tensile_surface_stress_averaged_over_directions_N_per_m": 0.8, "outer_atoms_move_out_from_slab_middle_A": {"Ge": -0.43}}, "structure": {"cell": {"a": 10.353, "b": 15.76, "c": 5.863}, "sites": [["Sr", "16b", 0.0834, 0.2025, 0], ["Pd", "16b", 0.0911, 0.1268, 0.4974], ["Ge", "8a", 0, 0, 0.2716]], "relaxed_in": "r²SCAN", "starting_structure": "a calculated one, made by putting other elements into a structure from the Materials Project or the Crystallography Open Database and relaxing it with the learned potential PET-OMat", "slab": {"atoms": 60, "thickness_A": 15.5, "surface_cell": {"a": 5.86, "b": 15.76, "gamma": 90.0}}}, "ground_state": {"method": "r²SCAN", "program": "dft", "energy_above_hull_meV_per_atom": 0, "magnetic_order": "none"}, "notes_on_the_results": {"notes": ["The cut breaks 13.0 Sr–Ge (3.38 to 3.67 Å), 13.0 Sr–Pd (3.16 to 3.30 Å), 10.8 Sr–Sr (3.72 to 3.85 Å), 4.3 Pd–Ge (2.55 to 2.58 Å) and 4.3 Pd–Pd (2.98 Å) bonds per nm², for the two new faces together.", "Another cut of this face gives 0.86 J/m², as the mean of its two sides.", "Another cut of this face gives 0.85 J/m², as the mean of its two sides."]}, "run_times": {"this_property": ["The learned potential PET-OMat, first guess at the structure, which DFT may not use (10 atoms): 7 s on 4 vCPUs (AMD EPYC).", "The learned potential PET-OMat, screening and relaxations of candidate slabs, 3 runs (at most 112 atoms): from 40 s (1 face) to 2.7 min (13 faces) on 16 vCPUs, summing to 4.1 min.", "r²SCAN relaxation in a fixed cell, 2 runs (cell with vacuum): 7 s (30 atoms, 35 k-points, 5 steps) and 12 s (60 atoms, 20 k-points, 6 steps) on one H100 GPU.", "r²SCAN relaxation in a fixed cell, 5 runs (cell with vacuum, 5 steps): from 90 s (20 atoms, 49 k-points) to 6.3 min (60 atoms, 20 k-points) on 16 vCPUs (Intel Xeon), summing to 18 min.", "r²SCAN single point, 13 runs: from 41 s (10 atoms, 980 k-points) to 5.8 min (60 atoms, 40 k-points, cell with vacuum) on 16 vCPUs, summing to 34 min.", "r²SCAN single point (10 atoms, 910 k-points): 3.0 min on 4 vCPUs (AMD EPYC 9R45).", "Together these used 15 vCPU-hours and 19 s of an H100.", "These runs were for 7 cuts of its faces together."]}}